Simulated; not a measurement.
{"formula": "YHf4Zn5", "space_group": "P4/mmm", "property": "electric field gradients and quadrupole couplings", "method": {"name": "r²SCAN", "program": "dft", "known_error": "In our tests on 74 crystals, 83 quadrupole couplings of various elements lay typically 10% from the measured ones, and within 25% four times in five, though small ones can be far off."}, "notes": ["The gradients are for atoms at rest. Vzz is the tensor's principal value of largest size. A coupling is the size of eQVzz/h, for the isotope's tabulated quadrupole moment Q (Stone, IAEA, INDC(NDS)-0833, 2021). A site's number counts its element's sites in the structure's order.", "Spin–orbit coupling is left out, which can move the gradients at and beside Hf. In our tests it moved some heavy elements' by next to nothing, and Bi's in Bi₂Se₃ by over half."], "caution": "Some of these results are doubtful; see the notes after them.", "structure": {"cell": {"a": 3.329, "c": 16.686}, "sites": [["Y", "1a", 0, 0, 0], ["Hf", "2g", 0, 0, 0.2097], ["Hf", "2g", 0, 0, 0.4034], ["Zn", "1d", 0.5, 0.5, 0.5], ["Zn", "2h", 0.5, 0.5, 0.1168], ["Zn", "2h", 0.5, 0.5, 0.307]], "relaxed_in": "r²SCAN", "starting_structure": "a calculated one from the Alexandria database"}, "values": {"sites": {"Y": {"Vzz_1e21_V_per_m2": -5.66, "asymmetry": 0.0}, "Hf1": {"Vzz_1e21_V_per_m2": 5.8, "asymmetry": 0.0, "isotope": "177Hf", "quadrupole_coupling_size_MHz": 472, "highest_NQR_line_MHz": 101}, "Hf2": {"Vzz_1e21_V_per_m2": -1.67, "asymmetry": 0.0, "isotope": "177Hf", "quadrupole_coupling_size_MHz": 136, "highest_NQR_line_MHz": 29.1}, "Zn1": {"Vzz_1e21_V_per_m2": -0.11, "asymmetry": 0.0, "Vzz_axis": "along c", "isotope": "67Zn", "quadrupole_coupling_size_MHz": 0.32, "highest_NQR_line_MHz": 0.096}, "Zn2": {"Vzz_1e21_V_per_m2": 0.28, "asymmetry": 0.0, "Vzz_axis": "along c", "isotope": "67Zn", "quadrupole_coupling_size_MHz": 0.821, "highest_NQR_line_MHz": 0.246}, "Zn3": {"Vzz_1e21_V_per_m2": 0.03}}}, "ground_state": {"method": "r²SCAN", "program": "dft", "energy_above_hull_meV_per_atom": 47, "magnetic_order": "none"}, "notes_on_the_results": {"notes": ["At Zn1, a coarser mesh of k-points changes the gradient by 26%.", "At Zn3, a coarser mesh of k-points changes the gradient by 29%.", "At Y, Hf1 and Hf2, a coarser mesh of k-points may change the gradient by up to a quarter, or by 0.04 × 10²¹ V/m² where it is small.", "At Zn3 the asymmetry comes out as 0.00, with Vzz along c (towards a neighbouring Zn), and 67Zn's coupling and highest NQR line as 0.09 and 0.027 MHz. Only Vzz is given as a value, and it shows only that the gradient is near zero, since in a metal so small a one may be mostly the k-mesh's noise."]}, "run_times": {"this_property": ["r²SCAN single point with electric field gradients (10 atoms, 2,166 k-points): 22 s on 16 vCPUs (AMD EPYC).", "r²SCAN single point with electric field gradients (10 atoms, 1,024 k-points): 45 s on 4 vCPUs (AMD EPYC).", "Together these used 8.9 vCPU-minutes."]}}